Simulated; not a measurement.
{"formula": "PbIr4S8", "space_group": "C2", "property": "electric field gradients and quadrupole couplings", "method": {"name": "r²SCAN", "program": "dft", "known_error": "These runs use's own PAW data, which differ from the ground state's."}, "notes": ["The gradients are for atoms at rest. Vzz is the tensor's principal value of largest size. A coupling is the size of eQVzz/h, for the isotope's tabulated quadrupole moment Q (Stone, IAEA, INDC(NDS)-0833, 2021). A site's number counts its element's sites in the structure's order.", "Spin–orbit coupling is left out, which can move the gradients at and beside Pb and Ir. In our tests it moved some heavy elements' by next to nothing, and Bi's in Bi₂Se₃ by over half.", "We haven't compared a gradient at Pb with measurement, so the known error doesn't cover it.", "The remaining notes are on the crystal's structure and ground state.", "The crystal's structure is within 0.1 Å of space group C2/m.", "Without spin–orbit coupling, the gap in r²SCAN of a compound of Pb, Bi or Po can be far wider than the real one, as it is in PbTe and Bi₂Te₃."], "caution": "Some of these results are doubtful; see the notes after them.", "structure": {"cell": {"a": 15.302, "b": 3.587, "c": 10.597, "beta": 125.75}, "sites": [["Pb", "2a", 0, 0, 0], ["Ir", "4c", 0.1318, 0.5135, 0.4603], ["Ir", "4c", 0.1554, 0.0137, 0.8226], ["S", "4c", 0.0394, 0.5136, 0.7753], ["S", "4c", 0.0961, 0.0135, 0.5658], ["S", "4c", 0.1747, 0.0135, 0.3543], ["S", "4c", 0.2193, 0.0137, 0.0884]], "relaxed_in": "r²SCAN", "starting_structure": "a guess, made by putting other elements into another crystal's structure, and relaxing or resizing it with learned potentials"}, "values": {"sites": {"Pb": {"Vzz_1e21_V_per_m2": 13.4, "asymmetry": 0.84}, "Ir1": {"Vzz_1e21_V_per_m2": -5.41, "asymmetry": 0.24, "Vzz_axis": "along b", "isotope": "191Ir", "quadrupole_coupling_size_MHz": 107, "highest_NQR_line_MHz": 53.8}, "Ir2": {"Vzz_1e21_V_per_m2": 9.52, "asymmetry": 0.28, "Vzz_axis": "along a", "isotope": "191Ir", "quadrupole_coupling_size_MHz": 188, "highest_NQR_line_MHz": 95.2}, "S1": {"Vzz_1e21_V_per_m2": -5.84, "asymmetry": 0.62, "isotope": "33S", "quadrupole_coupling_size_MHz": 9.79, "highest_NQR_line_MHz": 5.2}, "S2": {"Vzz_1e21_V_per_m2": 11.6, "asymmetry": 0.11, "isotope": "33S", "quadrupole_coupling_size_MHz": 19.5, "highest_NQR_line_MHz": 9.77}, "S3": {"Vzz_1e21_V_per_m2": -5.6, "asymmetry": 0.16, "isotope": "33S", "quadrupole_coupling_size_MHz": 9.39, "highest_NQR_line_MHz": 4.71}, "S4": {"Vzz_1e21_V_per_m2": -5.22, "asymmetry": 0.23, "isotope": "33S", "quadrupole_coupling_size_MHz": 8.76, "highest_NQR_line_MHz": 4.42}}}, "ground_state": {"method": "r²SCAN", "program": "dft", "energy_above_hull_meV_per_atom": 0, "magnetic_order": "none"}, "notes_on_the_results": {"notes": ["By Löwdin's projections in the DFT code, Ir1's d orbitals hold 7.81 electrons, and dxy + dx²−y² − (dxz + dyz)/2 − dz² is +0.04, with z along the axis of Vzz; Ir2's d orbitals hold 7.83 electrons, and dxy + dx²−y² − (dxz + dyz)/2 − dz² is −0.05, with z along the axis of Vzz. These counts move charge from anions to cations, so they compare only between sites with like neighbours, and to about 0.03 electron. A positive imbalance makes Vzz more positive, but uneven p orbitals, which aren't counted, often outweigh it.", "The gradient at Ir1 and Ir2 is less sure than the known error says.", "Where the asymmetry is near 1, Vzz's sign and axis say little.", "The remaining notes are on the crystal's structure and ground state.", "Spin–orbit coupling takes the ground state's density of states at the Fermi level from 0.00 to 0.11 per eV per atom."]}, "run_times": {"this_property": ["r²SCAN single point with electric field gradients (13 atoms, 400 k-points): 2.6 min on 4 vCPUs (Intel Xeon).", "r²SCAN single point (13 atoms, 400 k-points): 28 s on 16 vCPUs (Intel Xeon).", "Together these used 18 vCPU-minutes."]}}